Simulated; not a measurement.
{"formula": "NbNi4P2", "space_group": "P4_2/mnm", "property": "relaxed structure and formation energy", "method": {"name": "r²SCAN", "program": "dft", "known_error": "On compounds other than oxides and halides in our tests, it missed measured formation enthalpies by 0.06 eV per atom and volumes by 1.6% on average. Its competing phases and elements may have used any of our builds. Put on one zero, their energies agreed within 0.13 meV per atom in nine of ten, but about one magnetic run in fifty ended in another state."}, "notes": ["A learned potential took the relaxation's first steps, and DFT finished it. No distortion of lower symmetry was looked for, except any that an order of spins or orbitals brings, so the crystal may be unstable against one.", "The hull is built from a list of measured and predicted phases of these elements, in the same method. Most of those were relaxed by a learned potential and then loosely by DFT, which in a few left the potential's cell as it was.", "In our tests the cohesive energies of 22 transition metals missed by 0.4 eV per atom on average, and a compound carries its elements' errors in proportion.", "The states at the Fermi level are averaged over about 0.1 eV.", "The formation energy is relative to bcc Nb, ferromagnetic fcc Ni and black P (measured enthalpies usually start from red P or else from white P, which lies higher).", "Our list of phases has no other structure of this formula, so none was compared."], "structure": {"cell": {"a": 6.794, "c": 3.509}, "sites": [["Nb", "2a", 0, 0, 0], ["Ni", "8i", 0.1692, 0.582, 0], ["P", "4f", 0.2789, 0.2789, 0]], "relaxed_in": "r²SCAN", "before_relaxation": {"source": "a calculated one, made by putting other elements into a structure from the Materials Project or the Crystallography Open Database and relaxing it with the learned potential PET-OMat", "space_group": "P4_2/mnm", "cell": {"a": 6.855, "c": 3.521}, "sites": [["Nb", "2a", 0, 0, 0], ["Ni", "8i", 0.169, 0.5828, 0], ["P", "4f", 0.2803, 0.2803, 0]]}}, "values": {"formation_energy_eV_per_atom": -0.66, "energy_above_hull_meV_per_atom": 0, "cohesive_energy_eV_per_atom": 5.21, "band_gap_eV": 0.0, "states_at_fermi_level_per_eV_per_atom": 0.64, "unenhanced_sommerfeld_coefficient_mJ_per_K2_per_mol_of_atoms": 1.5, "density_g_per_cm3": 7.99, "volume_Å3_per_atom": 11.57, "magnetic_order": "none", "dimensions_of_bonding": 3, "is_polar": false, "nearest_neighbours_Å": {"Ni–P": 2.19, "Nb–P": 2.68}, "neighbours": {"Nb": "6 P (2 at 2.68 and 4 at 2.76 Å), 12 Ni (8 at 2.91 and 4 at 3.06 Å) and 2 Nb at 3.51 Å [NbP₆ octahedron, angles 79 to 101°]", "Ni": "3 P (1 at 2.19 and 2 at 2.23 Å), 6 Ni (1 at 2.39, 4 at 2.52 and 1 at 2.55 Å) and 3 Nb (2 at 2.91 and 1 at 3.06 Å)", "P": "6 Ni (2 at 2.19 and 4 at 2.23 Å) and 3 Nb (1 at 2.68 and 2 at 2.76 Å)"}, "lowest_mixture_of_other_formulas": [{"formula": "Ni3P", "space_group": "I-4", "share_of_atoms": 0.571, "formation_energy_eV_per_atom": -0.438, "structure_is_from": "the Materials Project"}, {"formula": "NbNiP", "space_group": "Pnma", "share_of_atoms": 0.429, "formation_energy_eV_per_atom": -0.912, "structure_is_from": "the Materials Project"}], "energy_above_that_mixture_meV_per_atom": -19}, "notes_on_the_results": {"notes": ["Through its 6 P, Nb shares edges with 2 Nb and 12 Ni, and corners with 8 Nb (Nb–P–Nb 140°) and 12 Ni. Through its 3 P, Ni shares edges with 3 Nb and 1 Ni, and corners with 3 Nb and 13 Ni (Ni–P–Ni 69 to 144°).", "The relaxed crystal is itself among the listed phases, one from Alexandria.", "No lower state came from starting with parallel or opposed spins."]}, "run_times": {"relaxation_and_ground_state": ["The learned potential PET-OMat, first guess at the structure, which DFT may not use (14 atoms): 9 s on 4 vCPUs (AMD EPYC).", "r²SCAN single point, 7 runs (14 atoms): from 7 s (192 k-points, light settings) to 32 s (192 k-points, spin-polarised, light settings) on 4 vCPUs (Intel Xeon), summing to 2.1 min.", "r²SCAN single point, 3 runs (28 atoms, 96 k-points, spin-polarised, light settings): 12 to 27 s each on 16 vCPUs, summing to 57 s.", "r²SCAN relaxation (14 atoms, 224 k-points, 5 steps): 15 s on 16 vCPUs (Intel Xeon).", "r²SCAN single point with band energies (14 atoms, 256 k-points, bands at 158 k-points): 21 s on 16 vCPUs (Intel Xeon).", "Together these used 34 vCPU-minutes."]}}